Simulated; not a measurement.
{"material": "amorphous In₄₆Sn₂₉Si₂₅ oxide", "family": "amorphous oxide semiconductors", "design": {"base": "In", "second": "Sn", "second_percent": 29, "third": "Si", "third_percent": 25, "fourth": null, "fourth_percent": 0}, "nominal_atomic_percent": {"In": 16.61, "O": 63.9, "Si": 9.03, "Sn": 10.47}, "method": "One cell of this glass, which learned potentials quenched from the melt and DFT then relaxed. One cell's values scatter about the glass's. Springs kept the hot anions from pairing. So fast a quench leaves more disorder than a real glass has, and the composition may really crystallise or unmix. VASP then calculated the cells in r²SCAN+rVV10 at one k-point, without spin. A cell counts as relaxed if no force is over 0.15 eV/Å. A learned potential proposes how the ions follow a strain or a field, and directions in which it slides are pinned. That can leave one cell's modulus a fifth too high. The moduli are Voigt's averages, an upper bound. Neighbours are counted within 1.32 times the cation's usual distance to its three nearest anions, and their means are over the cations. The mean bond length averages each kind of bond's median. The formation energy is from the elements' crystals and molecules, whose runs had their own cutoff and k-meshes, with no correction. The electrons' responses are plain r²SCAN's. The spectrum is of independent electrons on a finer mesh, with the empty bands raised by HSE06's shift. Tauc's line is fitted where α is 30,000 to 200,000 per cm, and no gap is given where it ends well below the cells' lowest transitions. The index is at 633 nm, from ε∞ in a finite field, with that spectrum's dispersion.", "check_against_measurements": {"summary": "Against measurements on dense films and bulk glasses of oxides and oxynitrides, this method's mean error, and its root-mean-square error in a change, were: density 1% low and 5% (45 cases); Young's modulus 18% low and 21% (29 cases); index 1% high and 3% (34 cases); dielectric constant κ 3% low and 37% (76 cases); Tauc gap 13% low and 23% (31 cases, and 1 with no value). Over amorphous materials of all sorts, they were 1% high and 2% for 50 bond lengths, and 1% high and 13% for 53 coordination numbers. No formation energy or thermal conductivity was compared.", "properties": {"density": {"bar": "met", "least_change_taken_as_resolved": "12%"}, "Young's modulus": {"bar": "missed, with an error in a change of 21% (23% among films), against a bar of 11% and 64% for predicting no change", "least_change_taken_as_resolved": "26%"}, "refractive index": {"bar": "missed, with an error in a change of 4.1% among films, against a bar of 3.5% and 19% for predicting no change", "least_change_taken_as_resolved": "7%"}, "dielectric constant κ": {"bar": "missed, with an error in a change of 37% (45% among films), against a bar of 15% and 90% for predicting no change", "least_change_taken_as_resolved": "57%"}, "mean bond length": {"bar": "missed, with an error in a change of 2.7% among films, against a bar of 2% and 22% for predicting no change", "least_change_taken_as_resolved": "4%"}, "mean coordination number": {"bar": "missed, with an error in a change of 13% (15% among films), against a bar of 10% and 69% for predicting no change", "least_change_taken_as_resolved": "17%"}}}, "atoms_in_the_cell": {"In": 16, "O": 64, "Si": 9, "Sn": 11}, "density_g_per_cm3": 5.742, "youngs_modulus_gpa": 104.481, "mean_coordination": 5.389, "mean_bond_length_angstrom": 2.029, "formation_energy_ev_per_atom": -2.09, "bulk_modulus_gpa": 93.194, "shear_modulus_gpa": 39.783, "failures": [], "structure_from_the_learned_potential": {"cubic_cell_side_angstrom": 10.837, "positions_angstrom": {"In": [[8.013, 3.518, 0.013], [0.872, 7.623, 7.365], [9.487, 1.623, 8.69], [7.564, 1.186, 3.065], [9.308, 6.795, 0.528], [2.435, 3.363, 3.541], [5.922, 4.149, 8.282], [6.524, 0.724, 6.834], [4.552, 9.201, 7.393], [0.782, 4.011, 9.796], [6.531, 0.13, 10.399], [8.43, 4.552, 3.266], [10.602, 2.389, 1.56], [1.948, 0.495, 10.697], [4.274, 8.756, 1.297], [3.203, 5.97, 6.092]], "O": [[5.256, 6.772, 5.368], [2.746, 1.476, 1.653], [9.047, 3.167, 4.639], [9.225, 8.88, 5.448], [1.129, 6.985, 1.281], [10.446, 1.204, 5.656], [0.121, 0.437, 1.002], [7.585, 6.157, 4.455], [1.67, 10.549, 4.045], [1.585, 7.629, 9.512], [2.705, 2.124, 9.604], [2.683, 10.267, 8.496], [5.992, 4.004, 0.387], [4.32, 7.561, 2.971], [0.667, 3.75, 5.511], [2.231, 9.333, 0.616], [9.842, 6.271, 3.474], [3.815, 6.862, 0.385], [1.45, 5.442, 7.426], [10.191, 5.698, 9.782], [8.483, 5.142, 1.304], [9.778, 5.413, 6.706], [4.368, 5.364, 7.947], [2.065, 5.456, 3.142], [0.565, 2.438, 3.468], [9.285, 10.834, 3.415], [7.529, 1.807, 9.598], [6.152, 8.751, 0.429], [5.333, 0.235, 8.619], [6.515, 9.444, 6.592], [0.712, 9.689, 6.704], [9.711, 7.881, 8.047], [6.446, 4.504, 6.111], [4.359, 0.286, 6.364], [10.721, 8.754, 3.289], [10.781, 3.3, 7.982], [9.994, 2.76, 10.411], [1.982, 1.263, 6.885], [6.622, 8.625, 3.926], [4.405, 10.483, 2.839], [5.227, 7.865, 8.986], [3.669, 4.289, 5.073], [3.09, 7.624, 7.447], [8.552, 2.69, 2.024], [5.168, 2.547, 7.187], [7.836, 4.325, 8.814], [7.5, 9.318, 9.218], [4.143, 8.967, 5.155], [0.332, 0.369, 8.922], [8.526, 0.31, 7.351], [7.357, 6.813, 7.068], [10.444, 8.681, 0.133], [3.875, 4.038, 1.983], [3.85, 1.941, 4.179], [7.844, 0.122, 1.218], [5.495, 1.896, 1.902], [7.621, 6.846, 9.926], [1.103, 3.943, 1.079], [1.527, 7.136, 5.325], [4.512, 0.03, 0.364], [6.195, 3.929, 3.23], [8.524, 8.236, 1.868], [6.587, 1.578, 4.877], [2.571, 5.017, 10.021]], "Si": [[10.52, 2.589, 4.851], [5.416, 3.575, 1.808], [5.148, 8.05, 4.248], [1.176, 8.201, 0.135], [6.689, 6.07, 5.794], [4.212, 0.857, 1.738], [6.597, 8.107, 9.873], [1.332, 0.011, 7.694], [0.238, 4.478, 6.896]], "Sn": [[3.489, 6.645, 9.228], [10.721, 10.247, 4.802], [3.466, 10.828, 4.623], [5.309, 3.149, 5.026], [8.321, 9.118, 7.312], [0.846, 6.981, 3.477], [9.585, 9.954, 1.572], [8.807, 6.027, 8.347], [3.675, 1.353, 8.055], [8.511, 7.873, 3.83], [2.58, 5.389, 1.166]]}}, "structure_relaxed_by_dft": {"cubic_cell_side_angstrom": 10.852, "positions_angstrom": {"In": [[8.036, 3.53, 0.011], [0.874, 7.64, 7.372], [9.502, 1.631, 8.695], [7.579, 1.191, 3.068], [9.327, 6.805, 0.535], [2.436, 3.376, 3.557], [5.936, 4.149, 8.302], [6.532, 0.72, 6.84], [4.555, 9.208, 7.404], [0.786, 4.017, 9.81], [6.552, 0.133, 10.406], [8.442, 4.56, 3.265], [10.621, 2.391, 1.562], [1.946, 0.489, 10.71], [4.285, 8.767, 1.294], [3.214, 5.983, 6.102]], "O": [[5.265, 6.787, 5.381], [2.752, 1.479, 1.642], [9.061, 3.18, 4.644], [9.23, 8.895, 5.452], [1.129, 7.001, 1.286], [10.463, 1.207, 5.666], [0.123, 0.434, 1.005], [7.593, 6.158, 4.461], [1.675, 10.571, 4.077], [1.584, 7.636, 9.527], [2.699, 2.125, 9.614], [2.684, 10.284, 8.512], [6.003, 3.992, 0.378], [4.313, 7.576, 2.975], [0.669, 3.753, 5.518], [2.235, 9.346, 0.614], [9.859, 6.284, 3.481], [3.815, 6.873, 0.39], [1.465, 5.446, 7.431], [10.211, 5.705, 9.8], [8.482, 5.159, 1.305], [9.806, 5.435, 6.717], [4.383, 5.373, 7.971], [2.065, 5.469, 3.15], [0.567, 2.44, 3.472], [9.303, 0.004, 3.422], [7.545, 1.815, 9.605], [6.169, 8.75, 0.443], [5.345, 0.241, 8.633], [6.517, 9.451, 6.604], [0.71, 9.707, 6.714], [9.728, 7.896, 8.058], [6.45, 4.512, 6.127], [4.365, 0.285, 6.378], [10.758, 8.781, 3.289], [10.791, 3.311, 7.993], [10.015, 2.76, 10.426], [1.992, 1.273, 6.9], [6.631, 8.629, 3.933], [4.408, 10.504, 2.841], [5.231, 7.875, 9.012], [3.678, 4.305, 5.081], [3.097, 7.637, 7.46], [8.566, 2.693, 2.027], [5.163, 2.561, 7.189], [7.857, 4.334, 8.821], [7.504, 9.324, 9.229], [4.145, 8.984, 5.159], [0.325, 0.37, 8.934], [8.538, 0.301, 7.364], [7.379, 6.825, 7.076], [10.457, 8.7, 0.13], [3.88, 4.045, 1.985], [3.852, 1.949, 4.192], [7.862, 0.109, 1.215], [5.5, 1.898, 1.908], [7.642, 6.855, 9.938], [1.095, 3.964, 1.089], [1.524, 7.148, 5.336], [4.528, 0.023, 0.359], [6.202, 3.931, 3.235], [8.549, 8.246, 1.884], [6.591, 1.577, 4.882], [2.574, 5.023, 10.037]], "Si": [[10.535, 2.592, 4.856], [5.423, 3.577, 1.807], [5.15, 8.062, 4.254], [1.173, 8.214, 0.134], [6.698, 6.079, 5.805], [4.22, 0.856, 1.732], [6.606, 8.111, 9.895], [1.333, 0.017, 7.704], [0.246, 4.487, 6.904]], "Sn": [[3.488, 6.653, 9.244], [10.734, 10.262, 4.813], [3.479, 10.849, 4.628], [5.313, 3.154, 5.038], [8.326, 9.124, 7.321], [0.847, 6.998, 3.484], [9.608, 9.965, 1.585], [8.83, 6.038, 8.36], [3.686, 1.351, 8.069], [8.517, 7.876, 3.841], [2.58, 5.396, 1.171]]}}, "run_times": ["melt and quench on the learned potential PET-MAD-S 1.6 (with VASP's single points, to correct its pressure), 6 runs (97 to 102 atoms): 2,567 to 3,384 s each on 16 vCPUs (AMD EPYC, Intel Xeon).", "r²SCAN+rVV10 relaxation in VASP, 6 runs (97 to 102 atoms): 565 to 2,650 s each on 16 vCPUs (AMD EPYC, Intel Xeon).", "r²SCAN response to a field in VASP, 4 runs (97 to 102 atoms): 2,276 to 3,466 s each on 16 vCPUs (AMD EPYC, Intel Xeon).", "r²SCAN+rVV10 force constants in VASP, 4 runs (97 to 102 atoms): 621 to 1,389 s each on 16 vCPUs (AMD EPYC, Intel Xeon).", "r²SCAN+rVV10 elastic constants in VASP, 6 runs (97 to 102 atoms): 1,857 to 3,507 s each on 16 vCPUs (AMD EPYC).", "HSE06 levels in VASP, 4 runs (97 to 102 atoms): 203 to 425 s each on 16 vCPUs (AMD EPYC, Intel Xeon).", "r²SCAN optical spectrum in VASP, 4 runs (97 to 102 atoms): 1,661 to 2,839 s each on 16 vCPUs (AMD EPYC)."]}